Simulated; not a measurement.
{"formula": "MgV2O6", "space_group": "C2/m", "property": "Seebeck coefficient against doping and temperature", "of": {"carriers": "holes"}, "method": {"name": "Boltzmann equation at a constant relaxation time, on HSE06's bands with spin–orbit coupling, as our own script fitted them to its levels and r²SCAN's", "program": "The DFT code and BoltzTraP2 26.3.1", "known_error": "In our only tests with gaps over 1 eV in r²SCAN, on three oxides and TiCoSb, whose gaps reach 2.2 eV, it fell short of all 14 measured coefficients, typically by a third."}, "notes": ["BoltzTraP2 interpolated the bands from 417 k-points that symmetry leaves distinct, and misses further points near the edges by about 1 meV.", "Each mass is that of one parabolic band with as many holes and the same conductivity or Seebeck coefficient.", "The values without an axis are for grains of all orientations side by side. In so low a symmetry the axes are the conductivity's principal ones, which are found anew at each doping and temperature.", "While one sign of carrier conducts, the coefficient depends on how the relaxation time changes with energy, and not on its length. The second set of values has scattering in proportion to the density of states, which in doped crystals missed measurements by more, nearly always falling short, and sometimes had the wrong sign.", "Doping only moves the Fermi level in the static crystal's bands, which is crude at 10²¹ per cm³. Phonon drag and polarons are left out, and whether the crystal can be so doped or so heated isn't calculated.", "The remaining notes are on the crystal's structure and ground state.", "A real form can lie above another if it is made at high pressure or temperature. DFT can also misrank two forms, as r²SCAN puts rutile above anatase, and hcp Co above bcc.", "In our tests on thirteen oxides of pentavalent V, the gap in r²SCAN was from 13% narrower than the measured one to 30% wider, and more often wider."], "caution": "Some of these results are doubtful; see the notes after them.", "values": {"net_doping_per_cm3": [1e+18, 1e+19, 1e+20, 1e+21], "seebeck_coefficient_microvolt_per_K": {"300 K": [714, 515, 318, 131], "600 K": [785, 587, 389, 195], "900 K": [826, 628, 430, 233]}, "seebeck_coefficient_with_scattering_by_density_of_states_microvolt_per_K": {"300 K": [681, 483, 286, 103], "600 K": [747, 548, 350, 154], "900 K": [784, 586, 388, 190]}, "seebeck_coefficient_by_axis_microvolt_per_K": {"best conducting": {"300 K": [706, 508, 310, 122], "600 K": [772, 574, 376, 181], "900 K": [811, 612, 414, 217]}, "second": {"300 K": [717, 519, 321, 134], "600 K": [789, 591, 393, 216], "900 K": [848, 650, 452, 256]}, "third": {"300 K": [726, 528, 331, 146], "600 K": [806, 608, 410, 198], "900 K": [829, 631, 432, 236]}}, "conductivity_over_relaxation_time_1e18_per_ohm_m_s": {"300 K": [0.014, 0.14, 1.4, 14], "600 K": [0.013, 0.13, 1.2, 12], "900 K": [0.01, 0.1, 1.0, 9.7]}, "conductivity_over_relaxation_time_by_axis_1e18_per_ohm_m_s": {"best conducting": {"300 K": [0.023, 0.23, 2.3, 21], "600 K": [0.018, 0.18, 1.8, 17], "900 K": [0.014, 0.14, 1.4, 13]}, "second": {"300 K": [0.011, 0.11, 1.1, 11], "600 K": [0.0097, 0.097, 0.96, 9.6], "900 K": [0.0087, 0.087, 0.87, 8.5]}, "third": {"300 K": [0.0096, 0.096, 0.96, 9.9], "600 K": [0.0096, 0.096, 0.96, 9.3], "900 K": [0.008, 0.08, 0.8, 7.6]}}, "fermi_level_below_the_valence_band_top_eV": {"300 K": [-0.16, -0.1, -0.03, 0.05], "600 K": [-0.36, -0.24, -0.12, 0.01], "900 K": [-0.59, -0.41, -0.23, -0.04]}, "conductivity_mass_in_electron_masses": {"300 K": [2.0, 2.0, 2.0, 2.0], "600 K": [2.2, 2.3, 2.3, 2.4], "900 K": [2.8, 2.8, 2.8, 2.9]}, "seebeck_mass_in_electron_masses": {"300 K": [5.5, 5.5, 5.4, 5.1], "600 K": [4.8, 4.8, 4.8, 4.6], "900 K": [4.4, 4.4, 4.4, 4.3]}, "highest_power_factor_over_relaxation_time_1e10_W_per_m_K2_s": {"300 K": 24, "600 K": 45, "900 K": 53}, "doping_at_that_power_factor_per_cm3": {"300 K": 7e+20, "600 K": 1e+21, "900 K": 1e+21}, "seebeck_coefficient_at_that_power_factor_microvolt_per_K": {"300 K": 157, "600 K": 195, "900 K": 233}, "gap_of_these_bands_eV": 4.15}, "structure": {"cell": {"a": 9.326, "b": 3.44, "c": 6.784, "beta": 111.57}, "sites": [["Mg", "2a", 0, 0, 0], ["V", "4i", 0.1952, 0, 0.6596], ["O", "4i", 0.0417, 0, 0.7267], ["O", "4i", 0.3085, 0, 0.4364], ["O", "4i", 0.3489, 0, 0.8854]], "relaxed_in": "r²SCAN", "starting_structure": "a measured one from the Crystallography Open Database"}, "ground_state": {"method": "r²SCAN", "program": "dft", "energy_above_hull_meV_per_atom": 13, "magnetic_order": "none"}, "notes_on_the_results": {"notes": ["The bands are r²SCAN's, corrected by a fit to HSE06's own levels at 59 k-points. Near the edges the fit misses a point that is left out of it by about 3 meV, on average.", "The bands have a gap of 4.15 eV, against a gap of 3.00 eV in r²SCAN with spin–orbit coupling.", "Within 0.3 eV of their top, the valence bands have maxima at the zone-boundary point k = (0.5, 0.5, −0.5) (2 valleys), at a point near k = (0, 0.32, 0.5) (2 valleys, 0.21 eV lower) and at a point near k = (1, 0.25, 0) (2 valleys, 0.26 eV lower). Here k is in the reciprocal axes of the conventional cell. Valleys with a barrier of under 15 meV between them count as one.", "The highest power factor is sought among the dopings of 10¹⁷ to 10²¹ per cm³ that give the coefficient the carriers' own sign, and leave the Fermi level within 0.5 eV of the gap. At 600 and 900 K it is still rising at one of those limits.", "The remaining notes are on the crystal's structure and ground state.", "The crystal lies 13 meV per atom above another structure of this formula, one built by analogy with a form of NiV₂O₆, in space group C2/c."]}, "run_times": {"this_property": ["r²SCAN+SOC single point with band energies, 6 runs (9 atoms, 108 k-points): from 7 s (bands at 8 k-points) to 26 s (bands at 149 k-points) on 16 vCPUs, summing to 96 s.", "Gaussian-process model of a hybrid's correction to the bands, 3 runs: 3 s each on 4 vCPUs (AMD EPYC), summing to 9 s.", "HSE06+SOC single point with band energies, 2 runs (9 atoms, 60 k-points, light settings): 7.6 min (bands at 22 k-points) and 9.2 min (bands at 17 k-points) on 16 vCPUs.", "BoltzTraP2, band interpolation and Boltzmann transport (9 atoms, 11 bands, 417 irreducible k-points): 15 s on 4 vCPUs (AMD EPYC).", "BoltzTraP2, band interpolation and search for valleys (9 atoms, 11 bands, 417 irreducible k-points): 8 s on 4 vCPUs (AMD EPYC).", "Together these used 4.9 vCPU-hours."]}}